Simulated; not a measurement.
{"defect": "a vacancy of O", "passivant": "2 H", "place": "3.1 Å into the amorphous HfO₂ from interface 1, monolayer MoS₂ under amorphous HfO₂", "stack": "amorphous HfO₂ on monolayer MoS₂", "series": ["the passivants of one O vacancy (at O166, a vacancy of O) in a stack of amorphous HfO₂ on monolayer MoS₂, by the passivant", "2 H at the O vacancy of amorphous HfO₂ in a stack of amorphous HfO₂ on monolayer MoS₂, by its depth at interface 1, monolayer MoS₂ under amorphous HfO₂"], "model": "The clean cell has 198 atoms and is 12.7 × 11.0 Å in the plane. It repeats 6 Å of monolayer MoS₂ and 13 Å of amorphous HfO₂, with no vacuum. The periodic stack alternates unstrained monolayer MoS₂ with amorphous HfO₂, whose outermost O atoms are 11 Å apart, across van der Waals gaps. One S atom has a weak bond of 2.9 Å to an exposed Hf. The oxide's faces have 2.9 hydroxyl groups per nm². The oxide was melted and quenched alone, between flat walls, on the learned potential NEP89, and then annealed on the learned potential PET-MAD, while a restraint kept the film from polarising along the normal. This one was chosen from 8 that r²SCAN+rVV10 relaxed, by their energies, gaps, built-in fields and odd coordinations. r²SCAN+rVV10 aged it by keeping whichever of 252 local disturbances lowered it without ordering the glass further, and relaxed its atoms and its period. It is one model of many possible local structures.", "method": "Plane-wave PAW DFT in our DFT code, with waves that fade out about a cutoff of 510 eV and end at 561, the one k-point (¼, ¼, ¼) and 0.01 eV of Gaussian smearing. The meta-GGA r²SCAN and the screened hybrid HSE06 each relaxed all the atoms, at a fixed lattice. In this stack r²SCAN has rVV10 and HSE06 has D3(BJ), and the others have no dispersion. In the model that corrects for periodic images, the sheet has its bulk crystal's permittivities over one layer's spacing, and a further 0.6 Å of vacuum, with smoothed edges, parts it from the insulator on each side. That width was fitted to the far atoms' potentials in 58 charged states of such stacks with glasses, and in five with h-BN. The learned potential PET-MAD, which knows no charge, relaxed 34 starts of the bare defect and 102 with the passivant, and proposed their forms. Rough neutral single points, and then the relaxed states' orbitals, suggested which charges could be stable with the Fermi level between about -0.8 and 3.7 eV on HSE06's scale below. No charge past ±4 was tried, nor past ±2 in a cell that differs from the clean one only by an O atom or an added H. r²SCAN relaxed the likeliest forms, and any that were built by rule, with the charge +2, +1 or 0 when bare and +4, +3, +2, +1 or 0 with the passivant. In each charge that the bare defect or the passivated one held, it also relaxed any new form among the lowest two that another learned potential found from those forms and 32 or more distortions. For the bare and the passivated defect that search had two rounds, whose starts and forms are counted together, repeats included. The second had more and other distortions, and handed up to twice as many forms to r²SCAN. HSE06 relaxed the lowest of them, and further starts. Each charge's lowest state was then solved again with a free spin and a search for lower electronic states. A charge counts only if it stays at the defect, and its periodic images are removed by this study's own solution of Komsa and Pasquarello's model for layered dielectrics. The single points are only of the charges that HSE06 holds. So small a cell can't show a shallow level. A layer's band edges are calculated apart, in the same functional on a k-mesh, and lined up by the potential at its inner atoms. They are the bulk material's, and lack a thin layer's confinement, though a monolayer's are those of the lone sheet. A crystal's have r²SCAN's shift from spin–orbit coupling, which nothing else has, and a glass's lie in the tails of its bands. No energy has vibrations or temperature.", "known_errors": "Against 10 measured activation energies of H₂'s reaction with dangling bonds and of the H's loss, with zero-point terms, HSE06 was 0.35 eV off on average (16% of their size). That missed our marks, but beat predicting no change between like cases. The others' mean misses were: HISS 0.36 eV (17%), r²SCAN 0.39 eV (18%). At the Si and Ge of a channel, its barriers counted from H₂ in the gas were on average 0.33 eV too low (21%), and its energies to free an H atom 0.48 eV too high (18%). Some of the measured barriers count from H₂ dissolved in the oxide, which could move that first error by 0.1 eV (6%) either way. Those are all in Si, SiGe, SiC or SiO₂, and no other material's, passivant's or step's energy was checked. r²SCAN's anharmonic X–H stretches were on average 2.6% from 12 measured ones, some of them on free surfaces. That failed our check, as it did no better between like cases than predicting no change. Against 10 measured levels of dangling bonds at Si and SiC under SiO₂, HSE06 was 0.58 eV off on average (28% of the gap). That failed our check, as it did no better between like cases than predicting no change. On Si its +1/0 levels were on average 0.31 eV too low (28%), and its 0/−1 levels 0.13 eV too high (12%). On SiC those of a C adatom over a second-layer C, which may not be the measured centre, were 2.01 eV too high (62%). Against 46 measured levels of main-group defects in bulk crystals, placed in the middle of such stacks' channels, HSE06 gave a value for 43, and was 0.13 eV off on average (7% of the gap). That missed our marks, but beat predicting no change between like cases. Against 24 measured levels of transition metals placed likewise, HSE06 was 0.18 eV off on average (13% of the gap). That passed our check. Against 9 measured levels in insulators, which are less surely assigned, HSE06 gave a value for 7, and was 0.54 eV off on average (8% of the insulator's calculated gap), mostly too low. That missed our marks, but beat predicting no change between like cases. Against 36 measured valence offsets at insulators, HSE06 was 0.73 eV off on average (36% of their size), mostly too low. That missed our marks, but beat predicting no change between like cases. HSE06's isotropic hyperfine couplings were a median of 22% from 9 measured ones. That missed our marks, but beat predicting no change between like cases. A 4×4 k-mesh moved r²SCAN's formation energies of seven defects by up to 0.03 eV (about 1%) in a stack on Si that is 12 Å wide, and a Si vacancy's by 0.18 eV (about 5%) in one of 11 Å. The search for forms had one round unless the method says two, and it can miss a lower one, above all in a glass. After one round, a harder search put some charge over 0.1 eV lower in r²SCAN in 18 of 70 random defects, by 0.55 eV on average (19% of those formation energies) and up to 1.3. After two, a third round did so in 8 of 50 others, by 0.47 eV on average (23% of those formation energies) and up to 1.0. A state with fewer than two unpaired electrons had our DFT code's light search for lower electronic states, and its standard one lowered none of 180 such states. In 139 defects, VASP's r²SCAN levels on the same structures differed by 0.02 eV on average (0.8% of the first layer's HSE06 gap). In 73 cases drawn at random, a wider search from another seed found a passivated form over 0.1 eV lower in r²SCAN for 21, by up to 3.44 eV (74% of its binding energy). In 69 cases, VASP's r²SCAN binding energy on the same structures differed by 0.03 eV on average (0.5%).", "notes": ["In HSE06's charge +4 the passivant has left the vacancy's neighbours, and bonds only to O129 and O187. The stack's own O128 lies within 1.2 Å of the vacant site, so that charge's energies and levels aren't those of an open vacancy.", "In HSE06's charge +3 the passivant has left the vacancy's neighbours, and bonds only to O160 and O99. That charge's energies and levels are those of the open vacancy with the passivant beside it.", "The lone interstitial: In HSE06's charge +1 it brings the new bond O119–H199.", "At a level outside the gap of monolayer MoS₂, one of the two charges would in time give its carrier to those bands. It stays at the defect here, since this thin cell's gap is wider or its own atoms hold it.", "Bare: No vacancy was annealed. An ionic glass can close up around an ionised one, so charge +2 may reach lower forms, which would raise its levels. In two bulk cells of amorphous IGZO, anneals gained 0.5 to 0.9 eV, though much of that may have been the glass's own ageing.", "Bare: The defect may have further levels in its own layer's wider gap, since a charge whose orbital lies in the bands of monolayer MoS₂ can't be kept on it here.", "With the passivant: In HSE06's charge +4 the whole sheet has slid along the film, as only so small a cell allows. That is in its energy.", "With the passivant: The defect may have further levels in its own layer's wider gap, since a charge whose orbital lies in the bands of monolayer MoS₂ can't be kept on it here.", "With the passivant: In charge +4 it lies 4.2 Å into the amorphous HfO₂ from interface 1, monolayer MoS₂ under amorphous HfO₂.", "With the passivant: In charge +3 it lies 1.7 Å into the amorphous HfO₂ from interface 1, monolayer MoS₂ under amorphous HfO₂."], "conventions": "Edges, levels and orbitals count from each functional's own valence edge of monolayer MoS₂, where that layer comes nearest to the bare defect, though a lone interstitial inside that layer counts from the edge at its own place. A built-in field makes that edge vary with depth, which moves any energy that changes the charge. A binding energy is what it takes to remove the passivant, and a reaction energy is negative where passivation gives energy off. An energy at an edge or at mid-gap has the Fermi level there in monolayer MoS₂, and each defect in its lowest held charge. Atoms keep their numbers in the clean stack, added ones follow those, and z runs across the layers. Each near atom is at its periodic image nearest the defect, so a bond may cross the cell's edge. An IAO charge is an atom's charge in our DFT code's intrinsic atomic orbitals.", "band_edges_eV": {"HSE06": {"monolayer MoS₂": {"valence": 0.0, "conduction": 2.12}, "amorphous HfO₂": {"valence": -0.84, "conduction": 4.71}}, "HISS": {"monolayer MoS₂": {"valence": 0.0, "conduction": 2.14}, "amorphous HfO₂": {"valence": -1.27, "conduction": 5.08}}, "TASK": {"monolayer MoS₂": {"valence": 0.0, "conduction": 1.76}, "amorphous HfO₂": {"valence": -0.37, "conduction": 4.94}}, "r²SCAN": {"monolayer MoS₂": {"valence": 0.0, "conduction": 1.73}, "amorphous HfO₂": {"valence": -0.44, "conduction": 3.98}}}, "binding_energy_eV": {"against 2 free H atoms": {"with both in charge +2": {"HSE06": 6.75, "HISS": 6.77, "r²SCAN": 6.77}, "with both in charge +1": {"HSE06": 3.94, "HISS": 3.66, "r²SCAN": 4.11}, "at the valence edge": {"HSE06": 9.89, "HISS": 10.05, "r²SCAN": 9.04}, "at mid-gap": {"HSE06": 7.77, "HISS": 7.91, "r²SCAN": 7.31}, "at the conduction edge": {"HSE06": 6.75, "HISS": 6.77, "r²SCAN": 6.77}}, "against 2 separate atoms of interstitial H, as found at one place 5.4 Å into the amorphous HfO₂": {"at the valence edge, where HSE06 gives that the charge +1": {"HSE06": 0.0, "r²SCAN": 0.01}, "at mid-gap, where HSE06 gives that the charge +1": {"HSE06": 0.0, "r²SCAN": 0.01}, "at the conduction edge, where HSE06 gives that the charge +1": {"HSE06": 1.1, "r²SCAN": 1.2}}}, "reaction_energy_at_mid-gap_eV": {"exchanging atoms with H₂ molecules": {"HSE06": -3.24, "HISS": -3.38, "r²SCAN": -2.64}}, "effect on the gap of monolayer MoS₂": {"bare, it has the charge +2 across the gap, as a fixed charge or an ionised donor; with the passivant, it has a deep level in the gap, but in charge +4 the passivant has left the vacancy": ["HSE06", "HISS", "TASK", "r²SCAN"]}, "lowest_held_charges_as_the_Fermi_level_rises_through_that_gap": {"bare": {"HSE06": ["+2"], "HISS": ["+2"], "TASK": ["+2"], "r²SCAN": ["+2"]}, "passivated": {"HSE06": ["+4", "+2"], "HISS": ["+4", "+2"], "TASK": ["+4", "+2"], "r²SCAN": ["+4", "+2"]}}, "charge_transition_levels_eV": {"bare": {"+2/+1": {"HSE06": 2.13, "HISS": 2.22, "TASK": 2.04, "r²SCAN": 1.74}}, "passivated": {"+4/+3, which are never the lowest together in HSE06": {"HSE06": 2.74, "HISS": 2.82, "TASK": 2.94, "r²SCAN": 2.35}, "+4/+2": {"HSE06": 1.57, "HISS": 1.64, "TASK": 1.39, "r²SCAN": 1.14}, "+3/+2, which are never the lowest together in HSE06": {"HSE06": 0.4, "HISS": 0.46, "TASK": -0.17, "r²SCAN": -0.08}, "+2/+1, which are never the lowest together in HSE06": {"HSE06": 4.94, "HISS": 5.32, "TASK": 4.98, "r²SCAN": 4.4}, "+2/0": {"HSE06": 2.79, "HISS": 3.01, "TASK": 2.66, "r²SCAN": 2.39}, "+1/0, which are never the lowest together in HSE06": {"HSE06": 0.65, "HISS": 0.71, "TASK": 0.34, "r²SCAN": 0.38}}}, "agreement_of_the_functionals": {"spread_of_the_binding_energy_at_mid-gap": "0.60 eV, or 8% of HSE06's binding energy", "all_give_the_reaction_with_the_elements_one_sign": true}, "bare_at_mid-gap_in_HSE06": [{"charge": "+2", "net_spin_moment_mu_B": 0, "atoms": [{"atom": "Hf75", "bonds_angstrom": {"O128": 1.942, "O139": 1.953, "O160": 1.973, "O143": 2.065, "O95": 2.169}, "iao_charge": 1.46, "iao_charge_in_the_clean_stack": 1.46}, {"atom": "Hf83", "bonds_angstrom": {"O145": 1.895, "O153": 2.02, "O108": 2.047, "O148": 2.058, "O129": 2.123}, "iao_charge": 1.53, "iao_charge_in_the_clean_stack": 1.56}, {"atom": "Hf69", "bonds_angstrom": {"O160": 1.908, "O129": 2.018, "O124": 2.071, "O178": 2.094, "O190": 2.123}, "iao_charge": 1.54, "iao_charge_in_the_clean_stack": 1.56}], "distances_across_the_defect_angstrom": {"Hf75–Hf69": 3.4, "Hf83–Hf69": 3.8, "Hf75–Hf83": 3.95}, "largest_move_of_a_host_atom_angstrom": {"within 5 Å": 0.42, "beyond": 0.22}, "included_correction_for_periodic_images_eV": 0.23}], "passivated_in_HSE06": [{"charge": "+4", "net_spin_moment_mu_B": 0, "atoms": [{"atom": "H199", "bonds_angstrom": {"O129": 0.967}, "iao_charge": 0.39}, {"atom": "H200", "bonds_angstrom": {"O187": 0.965}, "iao_charge": 0.38}, {"atom": "Hf75", "bonds_angstrom": {"O160": 1.954, "O95": 1.978, "O128": 2.039, "O139": 2.056, "O143": 2.18, "O129": 2.387}, "iao_charge": 1.46, "iao_charge_in_the_clean_stack": 1.46}, {"atom": "Hf83", "bonds_angstrom": {"O153": 1.995, "O145": 2.064, "O148": 2.08, "O108": 2.108, "O128": 2.13, "O129": 2.359}, "iao_charge": 1.6, "iao_charge_in_the_clean_stack": 1.56}, {"atom": "Hf69", "bonds_angstrom": {"O160": 1.933, "O190": 2.006, "O124": 2.071, "O178": 2.101, "O129": 2.277, "S27": 2.93}, "iao_charge": 1.54, "iao_charge_in_the_clean_stack": 1.56}, {"atom": "S30", "bonds_angstrom": {"Mo41": 2.395, "Mo29": 2.395, "Mo1": 2.401}, "bond_angles_degrees": [82.6, 83.0, 83.0], "iao_charge": -0.25, "iao_charge_in_the_clean_stack": -0.22}, {"atom": "Hf70", "bonds_angstrom": {"O126": 1.923, "O127": 1.936, "O155": 2.091, "O128": 2.092, "O137": 2.128}, "iao_charge": 1.61, "iao_charge_in_the_clean_stack": 1.49}, {"atom": "Hf49", "bonds_angstrom": {"O131": 2.01, "O96": 2.025, "O152": 2.149, "O134": 2.171, "O109": 2.182, "O115": 2.205}, "iao_charge": 1.64, "iao_charge_in_the_clean_stack": 1.61}], "distances_across_the_defect_angstrom": {"Hf75–Hf69": 3.26, "Hf75–Hf83": 3.3, "Hf83–Hf69": 4.34}, "new_bonds_angstrom": {"S27–Hf69": 2.93, "Hf52–O143": 2.48, "Hf58–O159": 2.2, "Hf63–O168": 2.39, "Hf71–O104": 2.11, "Hf75–O129": 2.39, "Hf77–O121": 2.54, "Hf80–O147": 2.19, "Hf83–O128": 2.13, "Hf84–O180": 2.54, "Hf86–O106": 2.04, "Hf92–O145": 2.57, "Hf93–O130": 2.2, "O129–H199": 0.97, "O187–H200": 0.97}, "broken_bonds_angstrom": {"S30–Hf70": 3.72, "Hf49–O189": 3.27, "Hf53–O155": 3.72, "Hf59–O180": 3.57, "Hf65–O182": 3.0, "Hf71–O107": 3.18, "Hf79–O120": 3.35, "Hf81–O96": 2.97, "Hf82–O136": 3.42, "Hf86–O129": 3.36, "Hf87–O106": 3.15, "Hf93–O104": 2.97}, "largest_move_of_a_host_atom_angstrom": {"within 5 Å": 2.38, "beyond": 0.98}, "included_correction_for_periodic_images_eV": 0.56, "near_atoms_angstrom": {"O128": [-0.79, 0.05, -0.14], "Hf75": [0.75, 1.24, -0.74], "Hf83": [-0.09, -0.9, 1.63], "O129": [1.73, -0.75, 0.14], "H199": [2.53, -0.34, 0.48], "O160": [1.24, 0.24, -2.35], "O108": [0.84, 0.77, 2.52], "O143": [-0.13, 2.69, 0.63], "Hf70": [-2.47, -0.35, -1.32], "O148": [-0.52, -2.71, 0.71], "O95": [2.42, 1.85, 0.14], "O127": [-1.53, -1.83, -2.14], "Hf69": [2.26, -1.36, -1.99], "O126": [-3.18, -1.01, 0.34], "O153": [-1.75, -0.85, 2.74], "O132": [-2.82, 1.6, 1.17], "O190": [1.04, -2.91, -1.61], "O139": [0.91, 3.04, -1.73], "O145": [1.02, -2.23, 2.75], "Hf89": [-0.94, -3.39, -1.18], "Hf56": [-3.64, 0.04, 2.05], "Hf67": [-1.47, 3.22, 2.23], "O155": [-3.69, 1.32, -1.7], "O124": [4.11, -0.65, -1.4], "H200": [-2.19, -3.01, 2.49], "O137": [-4.16, -1.52, -1.87], "O178": [3.51, -3.05, -1.91], "O187": [-2.04, -3.96, 2.56], "S30": [-2.36, 0.7, -4.89], "S27": [2.34, -1.98, -4.85], "Mo1": [-0.8, -0.19, -6.48], "Mo41": [-2.38, 2.55, -6.41], "Mo29": [-3.98, -0.19, -6.41], "O115": [4.54, -2.07, 6.39], "O134": [6.21, -4.1, 4.98], "O152": [4.08, -4.52, 6.8], "O131": [-5.6, -2.04, 7.75], "Hf49": [6.0, -3.58, 7.07], "O109": [4.74, -3.18, 8.81], "O96": [-5.94, -5.46, 7.04]}}, {"charge": "+3", "net_spin_moment_mu_B": 1, "atoms": [{"atom": "H199", "bonds_angstrom": {"O160": 0.979}, "iao_charge": 0.36}, {"atom": "H200", "bonds_angstrom": {"O99": 0.996}, "iao_charge": 0.36}, {"atom": "Hf75", "bonds_angstrom": {"O143": 1.975, "O128": 1.987, "O139": 2.078, "O95": 2.116, "O160": 2.134, "Hf83": 3.526}, "iao_charge": 1.36, "iao_charge_in_the_clean_stack": 1.46}, {"atom": "Hf83", "bonds_angstrom": {"O145": 1.977, "O153": 2.015, "O108": 2.045, "O148": 2.077, "O129": 2.198, "Hf75": 3.526}, "iao_charge": 1.38, "iao_charge_in_the_clean_stack": 1.56}, {"atom": "Hf69", "bonds_angstrom": {"O129": 1.967, "O160": 2.037, "O124": 2.047, "O178": 2.06, "O190": 2.11}, "iao_charge": 1.55, "iao_charge_in_the_clean_stack": 1.56}], "distances_across_the_defect_angstrom": {"Hf75–Hf69": 3.41, "Hf75–Hf83": 3.53, "Hf83–Hf69": 3.67}, "new_bonds_angstrom": {"O99–H200": 1.0, "O160–H199": 0.98}, "largest_move_of_a_host_atom_angstrom": {"within 5 Å": 0.39, "beyond": 0.14}, "hirshfeld_spins": {"Hf75": 0.34, "Hf83": 0.33, "Hf69": 0.05}, "hyperfine_couplings_MHz": [{"atom": "Hf75", "isotope": "Hf-177", "isotropic": 299.2, "principal_values": [276.7, 278.2, 342.6]}, {"atom": "Hf83", "isotope": "Hf-177", "isotropic": 230.9, "principal_values": [210.5, 211.9, 270.1]}, {"atom": "O139", "isotope": "O-17", "isotropic": -20.7, "principal_values": [-30.8, -15.7, -15.6]}, {"atom": "O145", "isotope": "O-17", "isotropic": -18.0, "principal_values": [-25.9, -14.1, -14.0]}], "localised_orbitals": [{"eV": 0.84, "spin": "up", "filling": 1.0, "share_on_the_near_atoms": 0.82, "largest_shares": {"Hf75": 0.29, "Hf83": 0.28, "O129": 0.05}}], "included_correction_for_periodic_images_eV": 0.52}, {"charge": "+2", "net_spin_moment_mu_B": 0, "atoms": [{"atom": "H199", "bonds_angstrom": {"Hf75": 1.931, "Hf83": 1.94}, "bond_angles_degrees": [142.8], "iao_charge": -0.34}, {"atom": "H200", "bonds_angstrom": {"O190": 0.963}, "iao_charge": 0.4}, {"atom": "Hf75", "bonds_angstrom": {"O128": 1.922, "H199": 1.931, "O160": 1.992, "O139": 2.072, "O143": 2.129, "O95": 2.351}, "iao_charge": 1.45, "iao_charge_in_the_clean_stack": 1.46}, {"atom": "Hf83", "bonds_angstrom": {"H199": 1.94, "O145": 1.994, "O153": 2.022, "O108": 2.063, "O129": 2.101, "O148": 2.108}, "iao_charge": 1.51, "iao_charge_in_the_clean_stack": 1.56}, {"atom": "Hf69", "bonds_angstrom": {"O160": 1.909, "O129": 2.001, "O124": 2.021, "O95": 2.102, "O178": 2.191}, "iao_charge": 1.53, "iao_charge_in_the_clean_stack": 1.56}, {"atom": "O190", "bonds_angstrom": {"H200": 0.963, "Hf89": 2.119, "Hf63": 2.123}, "bond_angles_degrees": [110.8, 118.6, 118.9], "iao_charge": -0.75, "iao_charge_in_the_clean_stack": -0.79}], "distances_across_the_defect_angstrom": {"Hf75–Hf69": 3.15, "Hf75–Hf83": 3.67, "Hf83–Hf69": 3.74}, "new_bonds_angstrom": {"Hf69–O95": 2.1, "Hf75–H199": 1.93, "Hf83–H199": 1.94, "O190–H200": 0.96}, "broken_bonds_angstrom": {"Hf69–O190": 3.71}, "largest_move_of_a_host_atom_angstrom": {"within 5 Å": 1.07, "beyond": 0.27}, "included_correction_for_periodic_images_eV": 0.23}, {"charge": "+1", "net_spin_moment_mu_B": 1, "atoms": [{"atom": "H199", "bonds_angstrom": {"Hf75": 2.054, "Hf83": 2.074, "Hf69": 2.462}, "bond_angles_degrees": [91.9, 105.8, 127.7], "iao_charge": -0.11}, {"atom": "H200", "bonds_angstrom": {"Hf83": 2.085, "Hf75": 2.119}, "bond_angles_degrees": [123.7], "iao_charge": -0.1}, {"atom": "Hf75", "bonds_angstrom": {"O128": 1.952, "O160": 2.003, "O139": 2.031, "H199": 2.054, "O143": 2.11, "H200": 2.119, "O95": 2.217}, "iao_charge": 1.36, "iao_charge_in_the_clean_stack": 1.46}, {"atom": "Hf83", "bonds_angstrom": {"O145": 1.972, "O108": 2.053, "O153": 2.067, "H199": 2.074, "O148": 2.082, "H200": 2.085, "O129": 2.163}, "iao_charge": 1.44, "iao_charge_in_the_clean_stack": 1.56}, {"atom": "Hf69", "bonds_angstrom": {"O160": 1.937, "O129": 2.033, "O124": 2.089, "O178": 2.115, "O190": 2.128, "H199": 2.462}, "iao_charge": 1.51, "iao_charge_in_the_clean_stack": 1.56}], "distances_across_the_defect_angstrom": {"Hf75–Hf69": 3.26, "Hf83–Hf69": 3.63, "Hf75–Hf83": 3.71}, "new_bonds_angstrom": {"Hf69–H199": 2.46, "Hf75–H199": 2.05, "Hf75–H200": 2.12, "Hf83–H199": 2.07, "Hf83–H200": 2.09}, "largest_move_of_a_host_atom_angstrom": {"within 5 Å": 0.17, "beyond": 0.12}, "hirshfeld_spins": {"H200": 0.22, "H199": 0.17, "Hf83": 0.13, "Hf75": 0.11}, "hyperfine_couplings_MHz": [{"atom": "H200", "isotope": "H-1", "isotropic": 586.7, "principal_values": [577.6, 585.0, 597.5]}, {"atom": "H199", "isotope": "H-1", "isotropic": 406.1, "principal_values": [394.8, 405.5, 417.8]}, {"atom": "O160", "isotope": "O-17", "isotropic": -5.8, "principal_values": [-28.2, 5.0, 5.7]}, {"atom": "Hf83", "isotope": "Hf-177", "isotropic": -23.1, "principal_values": [-26.7, -25.0, -17.7]}], "localised_orbitals": [{"eV": 0.52, "spin": "up", "filling": 1.0, "share_on_the_near_atoms": 0.92, "largest_shares": {"H200": 0.28, "H199": 0.26, "O160": 0.08, "O129": 0.05}}, {"eV": 2.59, "spin": "down", "filling": 0.0, "share_on_the_near_atoms": 0.8, "largest_shares": {"H200": 0.24, "H199": 0.2, "Hf83": 0.06, "Hf75": 0.06}}], "included_correction_for_periodic_images_eV": 0.06}, {"charge": "0", "net_spin_moment_mu_B": 0, "atoms": [{"atom": "H199", "bonds_angstrom": {"Hf75": 1.996, "Hf69": 2.028, "Hf83": 2.033}, "bond_angles_degrees": [104.3, 111.4, 116.7], "iao_charge": -0.24}, {"atom": "H200", "bonds_angstrom": {"Hf83": 1.944, "Hf75": 1.998}, "bond_angles_degrees": [115.2], "iao_charge": -0.29}, {"atom": "Hf75", "bonds_angstrom": {"O128": 1.96, "H199": 1.996, "H200": 1.998, "O160": 2.058, "O139": 2.121, "O143": 2.126, "O95": 2.213}, "iao_charge": 1.34, "iao_charge_in_the_clean_stack": 1.46}, {"atom": "Hf83", "bonds_angstrom": {"H200": 1.944, "H199": 2.033, "O108": 2.078, "O148": 2.082, "O145": 2.09, "O153": 2.149, "O129": 2.152}, "iao_charge": 1.43, "iao_charge_in_the_clean_stack": 1.56}, {"atom": "Hf69", "bonds_angstrom": {"O160": 1.948, "H199": 2.028, "O129": 2.052, "O124": 2.121, "O178": 2.148, "O190": 2.151}, "iao_charge": 1.48, "iao_charge_in_the_clean_stack": 1.56}, {"atom": "Hf92", "bonds_angstrom": {"O171": 1.969, "O148": 2.026, "O144": 2.097, "O187": 2.14, "O98": 2.22, "O116": 2.246, "O145": 2.644}, "iao_charge": 1.56, "iao_charge_in_the_clean_stack": 1.55}, {"atom": "O174", "bonds_angstrom": {"Hf52": 2.046, "Hf65": 2.104, "Hf67": 2.131}, "bond_angles_degrees": [111.0, 111.7, 118.8], "iao_charge": -0.78, "iao_charge_in_the_clean_stack": -0.8}], "distances_across_the_defect_angstrom": {"Hf75–Hf69": 3.18, "Hf75–Hf83": 3.33, "Hf83–Hf69": 3.46}, "new_bonds_angstrom": {"Hf69–H199": 2.03, "Hf75–H199": 2.0, "Hf75–H200": 2.0, "Hf83–H199": 2.03, "Hf83–H200": 1.94}, "broken_bonds_angstrom": {"Hf92–O174": 3.08}, "largest_move_of_a_host_atom_angstrom": {"within 5 Å": 0.24, "beyond": 0.12}, "localised_orbitals": [{"eV": -0.32, "spin": "both", "filling": 1.0, "share_on_the_near_atoms": 0.56, "largest_shares": {"H200": 0.18, "H199": 0.1, "O160": 0.07, "O132": 0.04}}], "included_correction_for_periodic_images_eV": 0.0}], "hydrogen's_vibrations_in_r²SCAN": {"charge": "+4", "stretches_with_only_that_bond's_atoms_moving_per_cm": [{"bond": "O187–H200", "length_angstrom": 0.971, "with_H": {"harmonic": 3644, "anharmonic_fundamental": 3445}, "with_D": {"harmonic": 2653, "anharmonic_fundamental": 2547}}], "harmonic_modes_of_its_H_with_all_other_atoms_held_per_cm": [729, 788, 849, 905, 3531, 3544], "their_zero_point_energy_eV": {"H": 0.641, "D": 0.454}}, "higher_forms_with_the_passivant": {"charge +4": {"r²SCAN": [{"eV_higher": 0.78, "net_spin_moment_mu_B": 0, "new_bonds_angstrom": {"S27–Hf69": 2.91, "Hf58–O159": 2.21, "Hf63–O168": 2.44, "Hf71–O104": 2.12, "Hf75–O129": 2.35, "Hf77–O121": 2.4, "Hf80–O147": 2.26, "Hf83–O128": 2.15, "Hf84–O180": 2.59, "Hf86–O106": 2.06, "Hf93–O130": 2.17, "O129–H199": 0.97, "O148–H200": 1.0}, "broken_bonds_angstrom": {"S30–Hf70": 3.77, "Hf53–O155": 3.6, "Hf59–O180": 3.52, "Hf65–O182": 3.05, "Hf71–O107": 3.1, "Hf79–O120": 3.31, "Hf86–O129": 3.34, "Hf87–O106": 3.13, "Hf93–O104": 2.95}}, {"eV_higher": 0.93, "net_spin_moment_mu_B": 0, "new_bonds_angstrom": {"O99–H199": 1.01, "O127–H200": 0.99}}, {"eV_higher": 1.01, "net_spin_moment_mu_B": 0, "new_bonds_angstrom": {"O99–H200": 1.01, "O160–H199": 1.0}, "broken_bonds_angstrom": {"Hf92–O174": 3.0}}, {"eV_higher": 1.93, "net_spin_moment_mu_B": 0, "new_bonds_angstrom": {"O127–H199": 0.97, "O129–H200": 1.0}}]}, "charge +3": {"r²SCAN": [{"eV_higher": 0.9, "net_spin_moment_mu_B": 1, "new_bonds_angstrom": {"O127–H199": 0.97, "O129–H200": 1.0}}, {"eV_higher": 1.31, "net_spin_moment_mu_B": 1, "new_bonds_angstrom": {"O129–H199": 1.0, "O148–H200": 0.99}}]}, "charge +2": {"r²SCAN": [{"eV_higher": 0.35, "net_spin_moment_mu_B": 0, "new_bonds_angstrom": {"Hf75–H200": 1.97, "Hf80–O147": 2.41, "Hf83–H200": 1.95, "O187–H199": 0.97}}, {"eV_higher": 0.71, "net_spin_moment_mu_B": 0, "new_bonds_angstrom": {"Hf69–O95": 2.07, "Hf69–O105": 2.52, "Hf69–O110": 2.5, "Hf75–H199": 1.92, "Hf83–H199": 1.93, "O160–H200": 0.99}, "broken_bonds_angstrom": {"Hf69–O190": 3.96}}, {"eV_higher": 0.95, "net_spin_moment_mu_B": 0, "new_bonds_angstrom": {"Hf67–H200": 2.29, "Hf75–H199": 1.97, "Hf83–H199": 1.96, "O132–H200": 1.05, "O143–H200": 1.36}}, {"eV_higher": 0.98, "net_spin_moment_mu_B": 0, "new_bonds_angstrom": {"Hf75–H200": 1.97, "Hf83–H200": 1.95, "O148–H199": 0.99}}, {"eV_higher": 2.28, "net_spin_moment_mu_B": 0, "new_bonds_angstrom": {"O99–H200": 1.0, "O160–H199": 0.98}}]}, "charge 0": {"r²SCAN": [{"eV_higher": 0.27, "net_spin_moment_mu_B": 0, "new_bonds_angstrom": {"Hf69–O95": 2.15, "Hf69–H199": 1.98, "Hf75–H199": 2.02, "Hf75–H200": 1.95, "Hf77–O160": 2.29, "Hf83–H200": 1.95, "Hf92–O145": 2.55}, "broken_bonds_angstrom": {"Hf69–O190": 3.83, "Hf92–O174": 3.11}}, {"eV_higher": 0.67, "net_spin_moment_mu_B": 0, "new_bonds_angstrom": {"S27–H200": 1.41, "Hf75–H199": 1.96, "Hf83–H199": 1.95}}]}}, "run_times": ["r²SCAN relaxation in our DFT code, 39 runs (197 to 199 atoms): 98 to 1,050 s each on 16 vCPUs (AMD EPYC, Intel Xeon).", "search of the defect's forms with the learned potential PET-MAD, 6 runs (197 to 199 atoms): 173 to 496 s each on 16 vCPUs (AMD EPYC, Intel Xeon).", "r²SCAN single point with a search for lower states in our DFT code, 5 runs (197 to 199 atoms): 279 to 940 s each on 16 vCPUs (AMD EPYC, Intel Xeon).", "r²SCAN rough single points on the proposed forms in our DFT code, 17 runs (197 to 199 atoms): 105 to 410 s each on 16 vCPUs (AMD EPYC, AMD EPYC 9755, Intel Xeon, Intel Xeon Platinum 8124M, Intel Xeon Platinum 8488C).", "relaxations with a learned potential, and not DFT, 18 runs (197 to 199 atoms): 7 to 19 s each on one shared H100.", "HSE06 relaxation in our DFT code, 12 runs (197 to 199 atoms): 401 to 5,177 s each on 16 vCPUs (AMD EPYC, AMD EPYC 9755, Intel Xeon).", "HSE06 single point with a search for lower states in our DFT code, 5 runs (197 to 199 atoms): 49 to 158 s each on one H200.", "HSE06 relaxation in our DFT code (197 atoms): 44 s on one H200.", "HISS single point with a search for lower states in our DFT code, 2 runs (197 atoms): 68 to 80 s each on one H200.", "HISS single point with a search for lower states in our DFT code, 6 runs (198 to 199 atoms): 77 to 96 s each on one H100.", "TASK single point with a search for lower states in our DFT code, 3 runs (197 to 198 atoms): 311 to 507 s each on 16 vCPUs (AMD EPYC).", "r²SCAN relaxation in our DFT code, 40 runs (198 to 199 atoms): 14 to 36 s each on one H100.", "r²SCAN single point with a search for lower states in our DFT code, 6 runs (199 atoms): 19 to 32 s each on one H100.", "HSE06 relaxation in our DFT code, 5 runs (199 atoms): 29 to 37 s each on one H100.", "HSE06 single point with a search for lower states in our DFT code, 5 runs (199 atoms): 53 to 64 s each on one H100.", "TASK single point with a search for lower states in our DFT code, 5 runs (199 atoms): 18 to 26 s each on one H100.", "r²SCAN displacements of hydrogen in our DFT code (199 atoms): 1,397 s on 16 vCPUs (AMD EPYC 9755).", "HSE06 single point with a search for lower states in our DFT code (199 atoms): 1,641 s on 32 vCPUs (AMD EPYC)."]}